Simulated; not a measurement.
{"formula": "Rb2NaRhCl6", "space_group": "P-3m1", "property": "phonon spectrum", "method": {"name": "harmonic phonons by finite displacements in r²SCAN+rVV10", "program": "The DFT code for the forces and phonopy 4.13 for the interpolation, with our own scripts for the force constants and sums", "known_error": "In our tests of r²SCAN on insulators without moments, the highest optical frequency at Γ, without any longitudinal shift, was typically 1.3% from the measured one (91 crystals) and the entropy at 298 K 1.2% (62), with nine in ten within about 6 and 4%, but one soft polar mode was 30% too low."}, "notes": ["The force constants are from frozen waves at 4 distinct wavevectors, on a superlattice that is at least 12 Å across.", "The LO–TO splitting is from Born charges and ε∞ found by perturbation theory with r²SCAN.", "The optical frequencies at Γ are without the shift of the longitudinal modes.", "The sums over the modes are given whether or not the crystal survives to each temperature, and leave out anharmonicity and thermal expansion.", "An instability between the calculated wavevectors could be missed, as could a weak one to a uniform strain.", "The Debye temperature is that of a Debye spectrum with the same mean frequency, and can lie far from the usual one, which rests on the sound waves.", "The dispersion's lines are in the reciprocal axes of the conventional cell, and run from Γ up to the wave that doubles the primitive cell. A point with * is interpolated, which is least sure for the lowest branches, and can make a real mode imaginary. At ζ = 0 the longitudinal modes have their shift for that direction.", "The remaining notes are on the crystal's structure and ground state.", "In our tests on compounds of Rh, Ir, Pd, Pt or Au with oxygen or a halogen, the gap in r²SCAN+rVV10 was typically 30 to 50% narrower than HSE06's, which may itself be too wide."], "values": {"has_imaginary_modes": false, "highest_frequency_cm-1": 327, "optical_frequencies_at_gamma_cm-1": [57, 58, 64, 64, 64, 74, 74, 107, 107, 125, 125, 138, 173, 173, 177, 177, 184, 200, 213, 213, 270, 271, 271, 302, 310, 310, 319], "highest_longitudinal_frequency_at_gamma_cm-1": 325, "frequencies_at_zone_boundary_cm-1": {"M": [20, 42, 51, 52, 55, 67, 75, 79, 79, 83, 109, 119, 124, 128, 146, 166, 172, 173, 174, 182, 196, 213, 215, 268, 271, 280, 297, 303, 308, 327], "A": [30, 30, 42, 56, 56, 61, 62, 70, 70, 76, 76, 96, 136, 152, 154, 154, 170, 170, 180, 180, 211, 211, 219, 273, 273, 286, 305, 307, 307, 322], "L": [35, 50, 52, 56, 64, 69, 72, 75, 81, 82, 86, 94, 145, 147, 147, 158, 165, 172, 179, 185, 210, 211, 212, 273, 277, 282, 299, 300, 304, 318]}, "dispersion_cm-1": {"(ζ, 0, 0)": {"ζ = 0": [0, 0, 0, 57, 58, 64, 64, 64, 74, 97, 107, 107, 125, 128, 138, 173, 173, 177, 177, 184, 200, 213, 214, 270, 271, 271, 302, 310, 319, 325], "ζ = 1/4*": [12, 27, 45, 58, 58, 60, 67, 67, 78, 94, 107, 112, 125, 128, 141, 170, 173, 174, 177, 181, 198, 213, 215, 269, 271, 274, 299, 309, 313, 326], "ζ = 1/2": [20, 42, 51, 52, 55, 67, 75, 79, 79, 83, 109, 119, 124, 128, 146, 166, 172, 173, 174, 182, 196, 213, 215, 268, 271, 280, 297, 303, 308, 327]}, "(ζ, ζ, 0)": {"ζ = 0": [0, 0, 0, 57, 58, 64, 64, 64, 74, 97, 107, 107, 125, 128, 138, 173, 173, 177, 177, 184, 200, 213, 214, 270, 271, 271, 302, 310, 319, 325], "ζ = 1/3*": [20, 52, 52, 55, 60, 60, 77, 77, 80, 83, 113, 113, 127, 127, 146, 170, 170, 175, 175, 175, 196, 214, 214, 268, 275, 275, 296, 303, 318, 318], "ζ = 1/2": [20, 42, 51, 52, 55, 67, 75, 79, 79, 83, 109, 119, 124, 128, 146, 166, 172, 173, 174, 182, 196, 213, 215, 268, 271, 280, 297, 303, 308, 327]}, "(0, 0, ζ)": {"ζ = 0": [0, 0, 0, 57, 58, 64, 64, 74, 74, 78, 107, 107, 125, 125, 138, 173, 173, 177, 177, 188, 200, 213, 213, 271, 271, 292, 302, 310, 310, 323], "ζ = 1/4*": [15, 15, 30, 59, 61, 63, 63, 75, 75, 84, 85, 85, 137, 143, 143, 168, 172, 172, 178, 178, 212, 212, 213, 272, 272, 289, 304, 309, 309, 323], "ζ = 1/2": [30, 30, 42, 56, 56, 61, 62, 70, 70, 76, 76, 96, 136, 152, 154, 154, 170, 170, 180, 180, 211, 211, 219, 273, 273, 286, 305, 307, 307, 322]}}, "density_of_states": {"bin_width_cm-1": 20, "percent_of_modes": [1, 4, 10, 15, 8, 2, 4, 8, 13, 3, 9, 0, 0, 9, 3, 9, 2]}, "mean_frequency_cm-1": 159, "mean_frequency_by_element_cm-1": {"Rb": 64, "Na": 192, "Rh": 199, "Cl": 179}, "debye_temperature_of_the_mean_frequency_K": 305, "widest_gap_cm-1": 49, "branch_groups": [{"branches": 20, "range_cm-1": [0, 188], "kinetic_energy_percent": {"Cl": 56, "Rb": 30}}, {"branches": 3, "range_cm-1": [196, 219], "kinetic_energy_percent": {"Cl": 65, "Na": 32}}, {"branches": 7, "range_cm-1": [268, 327], "kinetic_energy_percent": {"Cl": 68, "Rh": 21, "Na": 11}}], "zero_point_energy_meV_per_atom": 29.6, "vibrational_free_energy_meV_per_atom": {"50 K": 28, "100 K": 23, "200 K": 0, "298 K": -33, "600 K": -180, "1000 K": -433}, "vibrational_entropy_J_per_K_mol_atoms": {"50 K": 6.1, "100 K": 14.8, "200 K": 28.3, "298 K": 37.4, "600 K": 54.2, "1000 K": 66.8}, "isochoric_heat_capacity_J_per_K_mol_atoms": {"50 K": 9.1, "100 K": 16.3, "200 K": 21.9, "298 K": 23.4, "600 K": 24.5, "1000 K": 24.8}, "isochoric_specific_heat_at_298_K_J_per_g_K": 0.46, "mean_on_site_force_constant_N_per_m": {"Rb": 23, "Na": 57, "Rh": 321, "Cl": 81}, "rms_displacement_along_one_axis_at_298_K_Å": {"Rb": 0.18, "Na": 0.166, "Rh": 0.13, "Cl": 0.158}, "rms_displacement_along_one_axis_at_0_K_Å": {"Rb": 0.059, "Na": 0.071, "Rh": 0.04, "Cl": 0.062}, "rms_displacement_by_axis_at_298_K_Å": {"Rb": {"c": 0.21, "perpendicular to c": 0.163}, "Na": {"c": 0.158, "perpendicular to c": 0.169}, "Rh": {"c": 0.158, "perpendicular to c": 0.113}, "Cl": {"c": 0.179, "perpendicular to c": 0.147}}}, "structure": {"cell": {"a": 6.935, "c": 6.428}, "sites": [["Rb", "2d", "1/3", "2/3", 0.2949], ["Na", "1a", 0, 0, 0], ["Rh", "1b", 0, 0, 0.5], ["Cl", "6i", 0.1612, 0.8388, 0.7109]], "relaxed_in": "r²SCAN+rVV10", "starting_structure": "a calculated one, made by putting other elements into a structure from the Materials Project or the Crystallography Open Database and relaxing it with the learned potential PET-OMat"}, "ground_state": {"method": "r²SCAN+rVV10", "program": "dft", "energy_above_hull_meV_per_atom": 5, "magnetic_order": "none"}, "notes_on_the_results": {"notes": ["The zone's boundary is listed only where a wave doubles the cell. The softest mode there has 55% of its kinetic energy on Cl, 29% on Rh and 11% on Rb, and moves the atoms mostly along c."]}, "run_times": {"this_property": ["r²SCAN+rVV10 single point (10 atoms, 144 k-points): 29 s on 4 vCPUs (Intel Xeon).", "r²SCAN+rVV10 single point, 34 runs: from 7 s (10 atoms, 144 k-points) to 31 s (20 atoms, 72 k-points) on 16 vCPUs, summing to 9.4 min.", "r²SCAN DFPT permittivity and Born charges with their ground state (10 atoms, 80 k-points, further k-points of its own for the field's response): 9 s on 16 vCPUs (Intel Xeon).", "phonopy, phonon spectrum and thermal properties from given force constants (10 atoms): 2 s on 4 vCPUs (Intel Xeon).", "phonopy, phonon density of states from given force constants (10 atoms): 2 s on 4 vCPUs (Intel Xeon).", "phonopy, phonon dispersion from given force constants (10 atoms): 1 s on 4 vCPUs (Intel Xeon).", "Together these used 2.6 vCPU-hours."]}}